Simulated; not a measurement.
{"formula": "GdYAg2Se4", "space_group": "Cmm2", "property": "altermagnetism and spin splitting", "method": {"name": "r²SCAN", "program": "dft", "known_error": "Its classing of a given order agreed with a second analysis for all 137 antiferromagnets in our tests, so it is as sure as the calculated order and structure."}, "notes": ["These values belong to the calculated collinear order, which may well not be the real one, and another order would have others.", "The remaining notes are on the crystal's structure and ground state.", "The gap in r²SCAN is typically 20 to 30% too narrow, by our tests.", "r²SCAN can choose the wrong magnetic order, or give one to a crystal that really has none."], "values": {"is_altermagnet": false, "largest_spin_moment_within_a_sphere_μB": 6.98}, "structure": {"cell": {"a": 9.615, "b": 9.62, "c": 4.306}, "sites": [["Ag", "4c", 0.25, 0.25, 0], ["Gd", "2a", 0, 0, 0.2169], ["Y", "2b", 0, 0.5, 0.7796], ["Se", "4d", 0.2031, 0, 0.7244], ["Se", "4e", 0, 0.2999, 0.2716]], "relaxed_in": "r²SCAN", "starting_structure": "a calculated one from the Open Quantum Materials Database"}, "ground_state": {"method": "r²SCAN", "program": "dft", "energy_above_hull_meV_per_atom": 0, "magnetic_order": "antiferromagnetic"}, "notes_on_the_results": {"notes": ["In the calculated order, spins are opposed in all of the Gd–Gd pairs at 4.31 Å. The real crystal's pattern can be another.", "It isn't an altermagnet, since a translation takes one spin's atoms to the other's, which makes the two spins' bands the same at every k-point. None of the orders that were searched is one."]}}